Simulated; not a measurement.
{"formula": "Sr4FeOsO8", "space_group": "Cmmm", "property": "effective masses", "method": {"name": "r²SCAN+U without spin–orbit coupling or phonons, as the bare bands' conductivity masses, averaged over each edge's carriers at 300 K", "program": "The DFT code and BoltzTraP2 26.3.1", "known_error": "We have no test on magnets, whose masses depend strongly on the functional and the U."}, "notes": ["A carrier's mass is the harmonic mean over directions.", "The distance to the next band is the least at one k-point, among the states within 0.1 eV of the edge.", "Spin–orbit coupling on its heavy atoms can change the masses markedly.", "The moments are held in their order, which a real crystal may have lost at 300 K. Another order, even of nearly the same energy, can halve or double a heavy mass.", "Values are capped at 50 mₑ. A heavier mass is only rough, and the interpolation's noise can make it far too light.", "These masses can depend strongly on the U, and with the same U two codes differed by a quarter in one of our tests. Real carriers in such a crystal may hop as small polarons, which are left out.", "The remaining notes are on the crystal's structure and ground state.", "With spin–orbit coupling a gap in r²SCAN+U is usually too narrow, so it needn't be nearer the real one than the gap without.", "The magnetic orders were compared without spin–orbit coupling, which is strong on Os, and can change which is lowest.", "r²SCAN+U can choose the wrong magnetic order, or give one to a crystal that really has none."], "caution": "Some of these results are doubtful; see the notes after them.", "structure": {"cell": {"a": 5.553, "b": 12.575, "c": 5.554}, "sites": [["Sr", "4i", 0, 0.354, 0], ["Sr", "4j", 0, 0.1443, 0.5], ["Fe", "2a", 0, 0, 0], ["Os", "2c", 0.5, 0, 0.5], ["O", "4i", 0, 0.1615, 0], ["O", "4j", 0, 0.3411, 0.5], ["O", "8o", 0.2526, 0, 0.2549]], "relaxed_in": "r²SCAN+U (U = 2.5 eV on Fe)", "starting_structure": "a guess, made by putting other elements into another crystal's structure, and relaxing or resizing it with learned potentials"}, "values": {"electron_mass_mₑ": 2.2, "electron_masses_by_direction_mₑ": {"along c": 0.76, "along a": 38, "along b": "over 50"}, "electron_density_of_states_mass_mₑ": 5.8, "effective_density_of_conduction_states_at_300_K_per_cm3": 3.5e+20, "distance_to_the_next_conduction_band_of_its_spin_eV": 0.19, "hole_mass_mₑ": 2.2, "hole_masses_by_direction_mₑ": {"along c": 1.1, "along a": 2.3, "along b": "over 50"}, "hole_density_of_states_mass_mₑ": 4.0, "effective_density_of_valence_states_at_300_K_per_cm3": 2e+20, "distance_to_the_next_valence_band_of_its_spin_eV": 0.14}, "ground_state": {"method": "r²SCAN+U", "program": "dft", "energy_above_hull_meV_per_atom": 0, "magnetic_order": "antiferromagnetic"}, "notes_on_the_results": {"notes": ["Electrons: 0.76 mₑ along c, 38.0 along a and 610 along b, with a harmonic mean of 2.23. Their density-of-states mass, with all bands and valleys, is 5.78 mₑ. At the edge's own wavevector, the next band of its spin lies 0.28 eV higher. Among the states within 0.1 eV of the edge, that vertical distance falls to about 0.19 eV.", "Holes: 1.10 mₑ along c, 2.34 along a and 180 along b, with a harmonic mean of 2.23. Their density-of-states mass, with all bands and valleys, is 3.96 mₑ. At the edge's own wavevector, the next band of its spin lies 0.29 eV lower. Among the states within 0.1 eV of the edge, that vertical distance falls to about 0.14 eV.", "The gap of these bands, 1.08 eV, is well under HSE06's, 2.24, but HSE06 can overstate the gaps of such compounds, so either may be the nearer.", "The magnetic cell is twice as large as the crystal's primitive cell. That folds the bands, so the next band can be the same one, brought from another wavevector.", "The remaining notes are on the crystal's structure and ground state.", "In its magnetic order, a distortion shifts atoms by up to 0.03 Å, which is averaged out in the structure that is given.", "The crystal has moments on Os, which has no U, and in our tests on such compounds the gap in r²SCAN+U was typically a third of HSE06's."]}, "run_times": {"this_property": ["r²SCAN+U single point with band energies, 5 runs (28 atoms, 120 k-points, spin-polarised): from 42 s (bands at 46 k-points) to 4.9 min (bands at 255 k-points) on 16 vCPUs, summing to 19 min.", "BoltzTraP2, band interpolation and Boltzmann transport (28 atoms, 12 bands, 552 irreducible k-points): 6 s on 4 vCPUs (Intel Xeon).", "Together these used 5.0 vCPU-hours."]}}